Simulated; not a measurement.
{"material": "amorphous Sc₀.₇Hf₀.₃O₁.₆₅ on GaN", "family": "amorphous insulators on GaN and silicon carbide", "design": {"channel": "GaN", "host": "Sc", "guest": "Hf", "share": 0.3, "nitrogen": 0}, "what": "one periodic stack of amorphous Sc₀.₇Hf₀.₃O₁.₆₅ and GaN(0001), with two interfaces", "formula": "Ga120Hf12Sc28H18N120O75", "method": "Quenched from the melt with the learned potential PET-MAD, and partly relaxed in r²SCAN with the channel's inner planes held. The barriers use this stack's line-up, HSE06 edges for the channel, and dielectric-dependent PBE0 edges for the vibrating glass. The channel is two mirrored halves, whose backs are capped with hydrogen and face each other across a gap.", "check_against_measurements": {"summary": "Barriers for holes were compared with 18 photoemission values from three groups, mostly of simple oxides on GaN. A change of insulator within one group's values was 0.63 eV off, against 1.03 eV for predicting no change, but among the metal oxides alone it was hardly better than predicting no change. Barriers for electrons failed the same check (1.6 eV off, no better than no change), and oxynitrides, the interface's own dipole and the other properties are unchecked.", "properties": {"barrier for holes": {"bar": "missed, with an error in a change of 0.63 eV, where 0.5 was allowed and predicting no change gives 1.03", "least_change_taken_as_resolved": "0.65 eV"}}, "failed": {"barrier for electrons": "an error in a change of 1.63 eV, against a bar of 0.50 and 1.60 for predicting no change"}}, "known_limit": "Against 12 measured cases on GaN and SiC, ten of this method's conduction edges were within about 0.8 eV, as often high as low. MgO's was about 3 eV too low, and that of an oxide of Al and Ti 1.5 eV too high. So a change in the barrier for electrons between insulators was no better than predicting none.", "caveats": ["By our own rule, a cell is partly crystallised if its cations' strongest Bragg peak is over half a perfect crystal's. Glassy ones have 0.15 to 0.4 of it, and some lie between.", "The hybrid's gaps of these glasses can miss those of real films by about 2 eV either way. Silica's is 9.9 eV against a measured 8.9 (Afanas'ev and Stesmans, 2000), and MgO's barriers on GaN are 2.3 eV for holes and 0.1 for electrons, against a measured 1.2 and 2.8 (Supardan and colleagues, 2019)."], "quench_ps": 13.8, "partly_crystallised": false, "strongest_bragg_peak_of_the_cations": 0.276, "barriers_ev": {"electrons": 1.76, "holes": 1.052}, "r2scan_gap_at_one_k_point_ev": 2.285, "largest_force_left_ev_angstrom": 0.044, "structure_from_learned_potential": {"lattice_angstrom": [[9.567, 5.524, 0.0], [-9.567, 5.524, 0.0], [0.0, 0.0, 44.437]], "sites_fractional": [["Ga", 0.9978, 0.496, 0.6305], ["Ga", 0.1665, 0.8312, 0.6318], ["Ga", 0.9974, 0.9993, 0.6313], ["Ga", 0.1642, 0.3284, 0.6297], ["Ga", 0.3331, 0.6646, 0.63], ["Ga", 0.3277, 0.1617, 0.6313], ["Ga", 0.4984, 0.4973, 0.6306], ["Ga", 0.6643, 0.829, 0.6314], ["Ga", 0.499, 0.9979, 0.6346], ["Ga", 0.6645, 0.3278, 0.6307], ["Ga", 0.8305, 0.6636, 0.6307], ["Ga", 0.8284, 0.1623, 0.6333], ["N", 0.1641, 0.6638, 0.6167], ["N", 0.3334, 0.9977, 0.6177], ["N", 0.1637, 0.1626, 0.616], ["N", 0.3319, 0.4971, 0.6165], ["N", 0.4989, 0.8328, 0.6175], ["N", 0.4974, 0.3289, 0.617], ["N", 0.6649, 0.6633, 0.6162], ["N", 0.8306, 0.9981, 0.6171], ["N", 0.6632, 0.1613, 0.6174], ["N", 0.8311, 0.4963, 0.617], ["N", 0.9993, 0.8318, 0.6175], ["N", 0.9951, 0.3277, 0.6171], ["Ga", 0.1663, 0.6665, 0.5729], ["Ga", 0.3341, 0.9997, 0.5736], ["Ga", 0.1665, 0.1658, 0.5726], ["Ga", 0.3334, 0.4997, 0.5726], ["Ga", 0.5004, 0.8343, 0.5734], ["Ga", 0.4997, 0.3327, 0.5731], ["Ga", 0.6666, 0.6665, 0.5727], ["Ga", 0.8331, 0.0001, 0.5733], ["Ga", 0.6662, 0.1653, 0.5735], ["Ga", 0.8328, 0.4995, 0.5729], ["Ga", 0.0002, 0.8335, 0.5733], ["Ga", 0.9986, 0.332, 0.5731], ["N", 0.0, 0.5, 0.5586], ["N", 0.1667, 0.8333, 0.5586], ["N", 0.0, 0.0, 0.5586], ["N", 0.1667, 0.3333, 0.5586], ["N", 0.3333, 0.6667, 0.5586], ["N", 0.3333, 0.1667, 0.5586], ["N", 0.5, 0.5, 0.5586], ["N", 0.6667, 0.8333, 0.5586], ["N", 0.5, 0.0, 0.5586], ["N", 0.6667, 0.3333, 0.5586], ["N", 0.8333, 0.6667, 0.5586], ["N", 0.8333, 0.1667, 0.5586], ["Ga", 0.0, 0.5, 0.5145], ["Ga", 0.1667, 0.8333, 0.5145], ["Ga", 0.0, 0.0, 0.5145], ["Ga", 0.1667, 0.3333, 0.5145], ["Ga", 0.3333, 0.6667, 0.5145], ["Ga", 0.3333, 0.1667, 0.5145], ["Ga", 0.5, 0.5, 0.5145], ["Ga", 0.6667, 0.8333, 0.5145], ["Ga", 0.5, 0.0, 0.5145], ["Ga", 0.6667, 0.3333, 0.5145], ["Ga", 0.8333, 0.6667, 0.5145], ["Ga", 0.8333, 0.1667, 0.5145], ["N", 0.1667, 0.6667, 0.5001], ["N", 0.3333, 1.0, 0.5001], ["N", 0.1667, 0.1667, 0.5001], ["N", 0.3333, 0.5, 0.5001], ["N", 0.5, 0.8333, 0.5001], ["N", 0.5, 0.3333, 0.5001], ["N", 0.6667, 0.6667, 0.5001], ["N", 0.8333, 1.0, 0.5001], ["N", 0.6667, 0.1667, 0.5001], ["N", 0.8333, 0.5, 0.5001], ["N", 0.0, 0.8333, 0.5001], ["N", 1.0, 0.3333, 0.5001], ["Ga", 0.1667, 0.6667, 0.4561], ["Ga", 0.3333, 1.0, 0.4561], ["Ga", 0.1667, 0.1667, 0.4561], ["Ga", 0.3333, 0.5, 0.4561], ["Ga", 0.5, 0.8333, 0.4561], ["Ga", 0.5, 0.3333, 0.4561], ["Ga", 0.6667, 0.6667, 0.4561], ["Ga", 0.8333, 1.0, 0.4561], ["Ga", 0.6667, 0.1667, 0.4561], ["Ga", 0.8333, 0.5, 0.4561], ["Ga", 0.0, 0.8333, 0.4561], ["Ga", 1.0, 0.3333, 0.4561], ["N", 0.0, 0.5, 0.4417], ["N", 0.1667, 0.8333, 0.4417], ["N", 0.0, 0.0, 0.4417], ["N", 0.1667, 0.3333, 0.4417], ["N", 0.3333, 0.6667, 0.4417], ["N", 0.3333, 0.1667, 0.4417], ["N", 0.5, 0.5, 0.4417], ["N", 0.6667, 0.8333, 0.4417], ["N", 0.5, 0.0, 0.4417], ["N", 0.6667, 0.3333, 0.4417], ["N", 0.8333, 0.6667, 0.4417], ["N", 0.8333, 0.1667, 0.4417], ["Ga", 0.0, 0.5, 0.3976], ["Ga", 0.1667, 0.8333, 0.3976], ["Ga", 0.0, 0.0, 0.3976], ["Ga", 0.1667, 0.3333, 0.3976], ["Ga", 0.3333, 0.6667, 0.3976], ["Ga", 0.3333, 0.1667, 0.3976], ["Ga", 0.5, 0.5, 0.3976], ["Ga", 0.6667, 0.8333, 0.3976], ["Ga", 0.5, 0.0, 0.3976], ["Ga", 0.6667, 0.3333, 0.3976], ["Ga", 0.8333, 0.6667, 0.3976], ["Ga", 0.8333, 0.1667, 0.3976], ["N", 0.1667, 0.6667, 0.3832], ["N", 0.3333, 1.0, 0.3832], ["N", 0.1667, 0.1667, 0.3832], ["N", 0.3333, 0.5, 0.3832], ["N", 0.5, 0.8333, 0.3832], ["N", 0.5, 0.3333, 0.3832], ["N", 0.6667, 0.6667, 0.3832], ["N", 0.8333, 1.0, 0.3832], ["N", 0.6667, 0.1667, 0.3832], ["N", 0.8333, 0.5, 0.3832], ["N", 0.0, 0.8333, 0.3832], ["N", 1.0, 0.3333, 0.3832], ["H", 0.3333, 1.0, 0.3603], ["H", 0.1667, 0.1667, 0.3603], ["H", 0.3333, 0.5, 0.3603], ["H", 0.5, 0.8333, 0.3603], ["H", 0.6667, 0.6667, 0.3603], ["H", 0.6667, 0.1667, 0.3603], ["H", 0.8333, 0.5, 0.3603], ["H", 0.0, 0.8333, 0.3603], ["H", 1.0, 0.3333, 0.3603], ["Ga", 0.003, 0.5064, 0.0], ["Ga", 0.169, 0.8373, 0.9996], ["Ga", 0.0045, 0.0038, 0.0011], ["Ga", 0.1704, 0.337, 0.0015], ["Ga", 0.3363, 0.6714, 0.0002], ["Ga", 0.3384, 0.1684, 0.0009], ["Ga", 0.502, 0.5025, 0.9992], ["Ga", 0.6665, 0.8329, 0.9995], ["Ga", 0.5026, 0.0001, 0.9987], ["Ga", 0.6697, 0.3354, 0.0003], ["Ga", 0.8335, 0.6683, 0.0013], ["Ga", 0.8348, 0.1722, 0.0018], ["N", 0.1696, 0.6702, 0.0142], ["N", 0.3369, 0.0007, 0.0142], ["N", 0.1715, 0.1697, 0.015], ["N", 0.3372, 0.5049, 0.0147], ["N", 0.5032, 0.8363, 0.0142], ["N", 0.5036, 0.3375, 0.014], ["N", 0.6668, 0.6685, 0.0145], ["N", 0.8341, 0.0016, 0.0138], ["N", 0.6655, 0.1667, 0.0148], ["N", 0.8346, 0.5015, 0.0149], ["N", 0.0012, 0.8361, 0.0147], ["N", 0.0037, 0.3392, 0.0144], ["Ga", 0.1673, 0.6673, 0.0583], ["Ga", 0.334, 0.9998, 0.0582], ["Ga", 0.1674, 0.1669, 0.0588], ["Ga", 0.3346, 0.5012, 0.0585], ["Ga", 0.5006, 0.834, 0.0583], ["Ga", 0.5007, 0.3343, 0.0583], ["Ga", 0.6663, 0.6669, 0.0584], ["Ga", 0.8332, 0.9997, 0.0583], ["Ga", 0.6659, 0.1663, 0.0586], ["Ga", 0.8335, 0.4999, 0.0586], ["Ga", 0.0003, 0.8336, 0.0586], ["Ga", 0.0007, 0.3345, 0.0586], ["N", 0.0, 0.5, 0.0728], ["N", 0.1667, 0.8333, 0.0728], ["N", 0.0, 0.0, 0.0728], ["N", 0.1667, 0.3333, 0.0728], ["N", 0.3333, 0.6667, 0.0728], ["N", 0.3333, 0.1667, 0.0728], ["N", 0.5, 0.5, 0.0728], ["N", 0.6667, 0.8333, 0.0728], ["N", 0.5, 0.0, 0.0728], ["N", 0.6667, 0.3333, 0.0728], ["N", 0.8333, 0.6667, 0.0728], ["N", 0.8333, 0.1667, 0.0728], ["Ga", 0.0, 0.5, 0.1169], ["Ga", 0.1667, 0.8333, 0.1169], ["Ga", 0.0, 0.0, 0.1169], ["Ga", 0.1667, 0.3333, 0.1169], ["Ga", 0.3333, 0.6667, 0.1169], ["Ga", 0.3333, 0.1667, 0.1169], ["Ga", 0.5, 0.5, 0.1169], ["Ga", 0.6667, 0.8333, 0.1169], ["Ga", 0.5, 0.0, 0.1169], ["Ga", 0.6667, 0.3333, 0.1169], ["Ga", 0.8333, 0.6667, 0.1169], ["Ga", 0.8333, 0.1667, 0.1169], ["N", 0.1667, 0.6667, 0.1313], ["N", 0.3333, 1.0, 0.1313], ["N", 0.1667, 0.1667, 0.1313], ["N", 0.3333, 0.5, 0.1313], ["N", 0.5, 0.8333, 0.1313], ["N", 0.5, 0.3333, 0.1313], ["N", 0.6667, 0.6667, 0.1313], ["N", 0.8333, 1.0, 0.1313], ["N", 0.6667, 0.1667, 0.1313], ["N", 0.8333, 0.5, 0.1313], ["N", 0.0, 0.8333, 0.1313], ["N", 1.0, 0.3333, 0.1313], ["Ga", 0.1667, 0.6667, 0.1753], ["Ga", 0.3333, 1.0, 0.1753], ["Ga", 0.1667, 0.1667, 0.1753], ["Ga", 0.3333, 0.5, 0.1753], ["Ga", 0.5, 0.8333, 0.1753], ["Ga", 0.5, 0.3333, 0.1753], ["Ga", 0.6667, 0.6667, 0.1753], ["Ga", 0.8333, 1.0, 0.1753], ["Ga", 0.6667, 0.1667, 0.1753], ["Ga", 0.8333, 0.5, 0.1753], ["Ga", 0.0, 0.8333, 0.1753], ["Ga", 1.0, 0.3333, 0.1753], ["N", 0.0, 0.5, 0.1897], ["N", 0.1667, 0.8333, 0.1897], ["N", 0.0, 0.0, 0.1897], ["N", 0.1667, 0.3333, 0.1897], ["N", 0.3333, 0.6667, 0.1897], ["N", 0.3333, 0.1667, 0.1897], ["N", 0.5, 0.5, 0.1897], ["N", 0.6667, 0.8333, 0.1897], ["N", 0.5, 0.0, 0.1897], ["N", 0.6667, 0.3333, 0.1897], ["N", 0.8333, 0.6667, 0.1897], ["N", 0.8333, 0.1667, 0.1897], ["Ga", 0.0, 0.5, 0.2338], ["Ga", 0.1667, 0.8333, 0.2338], ["Ga", 0.0, 0.0, 0.2338], ["Ga", 0.1667, 0.3333, 0.2338], ["Ga", 0.3333, 0.6667, 0.2338], ["Ga", 0.3333, 0.1667, 0.2338], ["Ga", 0.5, 0.5, 0.2338], ["Ga", 0.6667, 0.8333, 0.2338], ["Ga", 0.5, 0.0, 0.2338], ["Ga", 0.6667, 0.3333, 0.2338], ["Ga", 0.8333, 0.6667, 0.2338], ["Ga", 0.8333, 0.1667, 0.2338], ["N", 0.1667, 0.6667, 0.2482], ["N", 0.3333, 1.0, 0.2482], ["N", 0.1667, 0.1667, 0.2482], ["N", 0.3333, 0.5, 0.2482], ["N", 0.5, 0.8333, 0.2482], ["N", 0.5, 0.3333, 0.2482], ["N", 0.6667, 0.6667, 0.2482], ["N", 0.8333, 1.0, 0.2482], ["N", 0.6667, 0.1667, 0.2482], ["N", 0.8333, 0.5, 0.2482], ["N", 0.0, 0.8333, 0.2482], ["N", 1.0, 0.3333, 0.2482], ["H", 0.3333, 1.0, 0.2711], ["H", 0.1667, 0.1667, 0.2711], ["H", 0.3333, 0.5, 0.2711], ["H", 0.5, 0.8333, 0.2711], ["H", 0.6667, 0.6667, 0.2711], ["H", 0.6667, 0.1667, 0.2711], ["H", 0.8333, 0.5, 0.2711], ["H", 0.0, 0.8333, 0.2711], ["H", 1.0, 0.3333, 0.2711], ["Hf", 0.1654, 0.4949, 0.6937], ["Sc", 0.1137, 0.7041, 0.7541], ["Sc", 0.2629, 0.566, 0.8124], ["O", 0.2042, 0.6396, 0.7237], ["Hf", 0.9969, 0.6931, 0.9351], ["O", 0.6715, 0.8146, 0.6723], ["Sc", 0.5583, 0.6402, 0.864], ["Sc", 0.2188, 0.6972, 0.8748], ["Hf", 0.5973, 0.8121, 0.7629], ["O", 0.8327, 0.8291, 0.72], ["O", 0.1991, 0.3479, 0.9604], ["O", 0.492, 0.3904, 0.7774], ["O", 0.7985, 0.1375, 0.6745], ["O", 0.6177, 0.2358, 0.7888], ["O", 0.24, 0.7867, 0.8321], ["O", 0.1048, 0.5714, 0.7879], ["Sc", 0.8442, 0.4948, 0.6982], ["O", 0.8649, 0.573, 0.8383], ["O", 0.4145, 0.6833, 0.8448], ["O", 0.5036, 0.994, 0.9561], ["O", 0.6508, 0.5462, 0.8905], ["O", 0.9974, 0.0054, 0.6732], ["O", 0.3191, 0.1773, 0.6726], ["O", 0.014, 0.8696, 0.8449], ["Sc", 0.8483, 0.7119, 0.8076], ["O", 0.7768, 0.2957, 0.8451], ["Sc", 0.662, 0.3557, 0.8771], ["O", 0.5192, 0.6348, 0.732], ["Sc", 0.1234, 0.2178, 0.8194], ["O", 0.7657, 0.8096, 0.7797], ["O", 0.8118, 0.9969, 0.8989], ["O", 0.5668, 0.9272, 0.7936], ["O", 0.4683, 0.239, 0.8992], ["Sc", 0.3225, 0.8248, 0.6975], ["Sc", 0.3181, 0.0747, 0.7409], ["O", 0.4197, 0.6365, 0.7817], ["Sc", 0.5138, 0.1656, 0.9359], ["O", 0.6844, 0.2064, 0.9051], ["Sc", 0.8108, 0.9827, 0.6975], ["O", 0.8421, 0.4932, 0.9056], ["O", 0.1492, 0.8284, 0.9589], ["Hf", 0.1943, 0.933, 0.8189], ["O", 0.4218, 0.0506, 0.8294], ["Hf", 0.3755, 0.4602, 0.7556], ["O", 0.3185, 0.6574, 0.6717], ["O", 0.5158, 0.6758, 0.9089], ["O", 0.8317, 0.5322, 0.7833], ["Hf", 0.4933, 0.3217, 0.6944], ["O", 0.3481, 0.1668, 0.959], ["O", 0.0108, 0.1051, 0.7851], ["Hf", 0.33, 0.2529, 0.8726], ["Hf", 0.8508, 0.3467, 0.9325], ["Hf", 0.9624, 0.9719, 0.8763], ["O", 0.8884, 0.8035, 0.9089], ["Sc", 0.4661, 0.8916, 0.8388], ["O", 0.1465, 0.0825, 0.8963], ["Sc", 0.6584, 0.1443, 0.7045], ["O", 0.1805, 0.387, 0.73], ["O", 0.4909, 0.9912, 0.6767], ["O", 0.8344, 0.6591, 0.6726], ["O", 0.3515, 0.68, 0.9581], ["O", 0.6588, 0.967, 0.7296], ["Hf", 0.4555, 0.2318, 0.8078], ["O", 0.8923, 0.2763, 0.7926], ["Sc", 0.1497, 0.1815, 0.701], ["Sc", 0.66, 0.6585, 0.6989], ["O", 0.6742, 0.3162, 0.9589], ["Sc", 0.8008, 0.1558, 0.8746], ["O", 0.8411, 0.1836, 0.9601], ["Sc", 0.0194, 0.2667, 0.7601], ["O", 0.2787, 0.3447, 0.9066], ["O", 0.972, 0.6679, 0.7231], ["O", 0.2085, 0.3767, 0.7884], ["Sc", 0.6768, 0.6586, 0.9307], ["O", 0.6613, 0.4841, 0.7192], ["O", 0.5077, 0.5221, 0.9573], ["O", 0.6666, 0.0171, 0.8468], ["O", 0.3405, 0.2855, 0.7261], ["O", 0.0432, 0.8293, 0.7855], ["O", 0.1209, 0.9975, 0.7256], ["O", 0.7478, 0.7424, 0.8479], ["O", 0.9671, 0.119, 0.7278], ["Sc", 0.7, 0.1296, 0.8082], ["O", 0.1601, 0.3282, 0.6712], ["Sc", 0.8654, 0.6645, 0.8751], ["O", 0.2934, 0.8867, 0.7388], ["Sc", 0.1943, 0.1759, 0.9386], ["O", 0.1708, 0.833, 0.6737], ["O", 0.5113, 0.348, 0.846], ["Sc", 0.8397, 0.017, 0.9423], ["O", 0.661, 0.3177, 0.673], ["O", 0.2235, 0.5554, 0.9036], ["O", 0.4052, 0.8591, 0.8896], ["O", 0.9887, 0.1553, 0.8553], ["O", 0.8026, 0.3356, 0.7275], ["Hf", 0.3376, 0.515, 0.9343], ["Sc", 0.685, 0.3861, 0.7562], ["O", 0.9595, 0.2939, 0.9046], ["Sc", 0.0025, 0.8298, 0.6957], ["O", 0.5189, 0.1913, 0.7253], ["Sc", 0.479, 0.8354, 0.928], ["O", 0.5121, 0.4931, 0.6721], ["O", 0.6737, 0.8396, 0.9565], ["O", 0.9974, 0.484, 0.673], ["O", 0.2349, 0.1304, 0.836], ["O", 0.0936, 0.4941, 0.8457], ["O", 0.2711, 0.3788, 0.8489], ["O", 0.2876, 0.0846, 0.7839], ["Hf", 0.9282, 0.4591, 0.8141], ["O", 0.9891, 0.5201, 0.9578], ["Sc", 0.1281, 0.3834, 0.8782], ["Sc", 0.9584, 0.9478, 0.7561], ["O", 0.8256, 0.6636, 0.9598], ["O", 0.0737, 0.7253, 0.8933], ["O", 0.0149, 0.0361, 0.9594]]}, "structure_after_r2scan": {"lattice_angstrom": [[9.567, 5.524, 0.0], [-9.567, 5.524, 0.0], [0.0, 0.0, 44.437]], "sites_fractional": [["Ga", 0.9987, 0.4956, 0.6305], ["Ga", 0.167, 0.8306, 0.6316], ["Ga", 0.9981, 0.9989, 0.6314], ["Ga", 0.1647, 0.328, 0.6296], ["Ga", 0.3336, 0.664, 0.6299], ["Ga", 0.3285, 0.1616, 0.6312], ["Ga", 0.4995, 0.497, 0.6307], ["Ga", 0.665, 0.8283, 0.6315], ["Ga", 0.4989, 0.9974, 0.6343], ["Ga", 0.6649, 0.3272, 0.6308], ["Ga", 0.831, 0.6631, 0.631], ["Ga", 0.8284, 0.1612, 0.6331], ["N", 0.1648, 0.6633, 0.6166], ["N", 0.3336, 0.9973, 0.6176], ["N", 0.1643, 0.1624, 0.6161], ["N", 0.3329, 0.4967, 0.6165], ["N", 0.4997, 0.8324, 0.6176], ["N", 0.4983, 0.3287, 0.617], ["N", 0.6656, 0.6628, 0.6163], ["N", 0.8312, 0.9973, 0.6172], ["N", 0.6635, 0.1609, 0.6173], ["N", 0.8319, 0.496, 0.6172], ["N", 0.9995, 0.8313, 0.6176], ["N", 0.9955, 0.3272, 0.6171], ["Ga", 0.1663, 0.6665, 0.5729], ["Ga", 0.3341, 0.9998, 0.5736], ["Ga", 0.1664, 0.1658, 0.5726], ["Ga", 0.3337, 0.4997, 0.5727], ["Ga", 0.5005, 0.8343, 0.5735], ["Ga", 0.4998, 0.3327, 0.5731], ["Ga", 0.6667, 0.6665, 0.5728], ["Ga", 0.8332, 0.0001, 0.5734], ["Ga", 0.666, 0.1652, 0.5735], ["Ga", 0.833, 0.4995, 0.5731], ["Ga", 0.0002, 0.8334, 0.5734], ["Ga", 0.9986, 0.3319, 0.5731], ["N", 0.0, 0.5, 0.5586], ["N", 0.1667, 0.8333, 0.5586], ["N", 0.0, 0.0, 0.5586], ["N", 0.1667, 0.3333, 0.5586], ["N", 0.3333, 0.6667, 0.5586], ["N", 0.3333, 0.1667, 0.5586], ["N", 0.5, 0.5, 0.5586], ["N", 0.6667, 0.8333, 0.5586], ["N", 0.5, 0.0, 0.5586], ["N", 0.6667, 0.3333, 0.5586], ["N", 0.8333, 0.6667, 0.5586], ["N", 0.8333, 0.1667, 0.5586], ["Ga", 0.0, 0.5, 0.5145], ["Ga", 0.1667, 0.8333, 0.5145], ["Ga", 0.0, 0.0, 0.5145], ["Ga", 0.1667, 0.3333, 0.5145], ["Ga", 0.3333, 0.6667, 0.5145], ["Ga", 0.3333, 0.1667, 0.5145], ["Ga", 0.5, 0.5, 0.5145], ["Ga", 0.6667, 0.8333, 0.5145], ["Ga", 0.5, 0.0, 0.5145], ["Ga", 0.6667, 0.3333, 0.5145], ["Ga", 0.8333, 0.6667, 0.5145], ["Ga", 0.8333, 0.1667, 0.5145], ["N", 0.1667, 0.6667, 0.5001], ["N", 0.3333, 1.0, 0.5001], ["N", 0.1667, 0.1667, 0.5001], ["N", 0.3333, 0.5, 0.5001], ["N", 0.5, 0.8333, 0.5001], ["N", 0.5, 0.3333, 0.5001], ["N", 0.6667, 0.6667, 0.5001], ["N", 0.8333, 1.0, 0.5001], ["N", 0.6667, 0.1667, 0.5001], ["N", 0.8333, 0.5, 0.5001], ["N", 0.0, 0.8333, 0.5001], ["N", 1.0, 0.3333, 0.5001], ["Ga", 0.1667, 0.6667, 0.4561], ["Ga", 0.3333, 1.0, 0.4561], ["Ga", 0.1667, 0.1667, 0.4561], ["Ga", 0.3333, 0.5, 0.4561], ["Ga", 0.5, 0.8333, 0.4561], ["Ga", 0.5, 0.3333, 0.4561], ["Ga", 0.6667, 0.6667, 0.4561], ["Ga", 0.8333, 1.0, 0.4561], ["Ga", 0.6667, 0.1667, 0.4561], ["Ga", 0.8333, 0.5, 0.4561], ["Ga", 0.0, 0.8333, 0.4561], ["Ga", 1.0, 0.3333, 0.4561], ["N", 0.0, 0.5, 0.4417], ["N", 0.1667, 0.8333, 0.4417], ["N", 0.0, 0.0, 0.4417], ["N", 0.1667, 0.3333, 0.4417], ["N", 0.3333, 0.6667, 0.4417], ["N", 0.3333, 0.1667, 0.4417], ["N", 0.5, 0.5, 0.4417], ["N", 0.6667, 0.8333, 0.4417], ["N", 0.5, 0.0, 0.4417], ["N", 0.6667, 0.3333, 0.4417], ["N", 0.8333, 0.6667, 0.4417], ["N", 0.8333, 0.1667, 0.4417], ["Ga", 0.0, 0.5, 0.3976], ["Ga", 0.1667, 0.8333, 0.3976], ["Ga", 0.0, 0.0, 0.3976], ["Ga", 0.1667, 0.3333, 0.3976], ["Ga", 0.3333, 0.6667, 0.3976], ["Ga", 0.3333, 0.1667, 0.3976], ["Ga", 0.5, 0.5, 0.3976], ["Ga", 0.6667, 0.8333, 0.3976], ["Ga", 0.5, 0.0, 0.3976], ["Ga", 0.6667, 0.3333, 0.3976], ["Ga", 0.8333, 0.6667, 0.3976], ["Ga", 0.8333, 0.1667, 0.3976], ["N", 0.1667, 0.6667, 0.3832], ["N", 0.3333, 1.0, 0.3832], ["N", 0.1667, 0.1667, 0.3832], ["N", 0.3333, 0.5, 0.3832], ["N", 0.5, 0.8333, 0.3832], ["N", 0.5, 0.3333, 0.3832], ["N", 0.6667, 0.6667, 0.3832], ["N", 0.8333, 1.0, 0.3832], ["N", 0.6667, 0.1667, 0.3832], ["N", 0.8333, 0.5, 0.3832], ["N", 0.0, 0.8333, 0.3832], ["N", 1.0, 0.3333, 0.3832], ["H", 0.3333, 1.0, 0.3603], ["H", 0.1667, 0.1667, 0.3603], ["H", 0.3333, 0.5, 0.3603], ["H", 0.5, 0.8333, 0.3603], ["H", 0.6667, 0.6667, 0.3603], ["H", 0.6667, 0.1667, 0.3603], ["H", 0.8333, 0.5, 0.3603], ["H", 0.0, 0.8333, 0.3603], ["H", 1.0, 0.3333, 0.3603], ["Ga", 0.0023, 0.5075, 0.9998], ["Ga", 0.1684, 0.8384, 0.9997], ["Ga", 0.0046, 0.0056, 0.0008], ["Ga", 0.1703, 0.3379, 0.001], ["Ga", 0.336, 0.6725, 0.0001], ["Ga", 0.3371, 0.1692, 0.0004], ["Ga", 0.502, 0.504, 0.999], ["Ga", 0.6665, 0.8345, 0.9995], ["Ga", 0.5022, 0.0018, 0.9986], ["Ga", 0.6682, 0.3362, 0.0003], ["Ga", 0.8325, 0.6686, 0.0016], ["Ga", 0.834, 0.1741, 0.0017], ["N", 0.1691, 0.6712, 0.0141], ["N", 0.3365, 0.0022, 0.0141], ["N", 0.1712, 0.171, 0.0149], ["N", 0.3369, 0.5059, 0.0145], ["N", 0.5029, 0.8376, 0.0141], ["N", 0.5024, 0.3383, 0.014], ["N", 0.6663, 0.6699, 0.0146], ["N", 0.8344, 0.0038, 0.0138], ["N", 0.665, 0.1681, 0.015], ["N", 0.8342, 0.502, 0.015], ["N", 0.0006, 0.8374, 0.0147], ["N", 0.0038, 0.3406, 0.0142], ["Ga", 0.167, 0.6672, 0.0582], ["Ga", 0.334, 0.0001, 0.0581], ["Ga", 0.1675, 0.1672, 0.0586], ["Ga", 0.3344, 0.5012, 0.0583], ["Ga", 0.5006, 0.8343, 0.0581], ["Ga", 0.5004, 0.3344, 0.0581], ["Ga", 0.6662, 0.667, 0.0584], ["Ga", 0.8332, 0.0, 0.0581], ["Ga", 0.6656, 0.1663, 0.0585], ["Ga", 0.8333, 0.4998, 0.0586], ["Ga", 0.0003, 0.834, 0.0584], ["Ga", 0.0009, 0.3348, 0.0584], ["N", 0.0, 0.5, 0.0728], ["N", 0.1667, 0.8333, 0.0728], ["N", 0.0, 0.0, 0.0728], ["N", 0.1667, 0.3333, 0.0728], ["N", 0.3333, 0.6667, 0.0728], ["N", 0.3333, 0.1667, 0.0728], ["N", 0.5, 0.5, 0.0728], ["N", 0.6667, 0.8333, 0.0728], ["N", 0.5, 0.0, 0.0728], ["N", 0.6667, 0.3333, 0.0728], ["N", 0.8333, 0.6667, 0.0728], ["N", 0.8333, 0.1667, 0.0728], ["Ga", 0.0, 0.5, 0.1169], ["Ga", 0.1667, 0.8333, 0.1169], ["Ga", 0.0, 0.0, 0.1169], ["Ga", 0.1667, 0.3333, 0.1169], ["Ga", 0.3333, 0.6667, 0.1169], ["Ga", 0.3333, 0.1667, 0.1169], ["Ga", 0.5, 0.5, 0.1169], ["Ga", 0.6667, 0.8333, 0.1169], ["Ga", 0.5, 0.0, 0.1169], ["Ga", 0.6667, 0.3333, 0.1169], ["Ga", 0.8333, 0.6667, 0.1169], ["Ga", 0.8333, 0.1667, 0.1169], ["N", 0.1667, 0.6667, 0.1313], ["N", 0.3333, 1.0, 0.1313], ["N", 0.1667, 0.1667, 0.1313], ["N", 0.3333, 0.5, 0.1313], ["N", 0.5, 0.8333, 0.1313], ["N", 0.5, 0.3333, 0.1313], ["N", 0.6667, 0.6667, 0.1313], ["N", 0.8333, 1.0, 0.1313], ["N", 0.6667, 0.1667, 0.1313], ["N", 0.8333, 0.5, 0.1313], ["N", 0.0, 0.8333, 0.1313], ["N", 1.0, 0.3333, 0.1313], ["Ga", 0.1667, 0.6667, 0.1753], ["Ga", 0.3333, 1.0, 0.1753], ["Ga", 0.1667, 0.1667, 0.1753], ["Ga", 0.3333, 0.5, 0.1753], ["Ga", 0.5, 0.8333, 0.1753], ["Ga", 0.5, 0.3333, 0.1753], ["Ga", 0.6667, 0.6667, 0.1753], ["Ga", 0.8333, 1.0, 0.1753], ["Ga", 0.6667, 0.1667, 0.1753], ["Ga", 0.8333, 0.5, 0.1753], ["Ga", 0.0, 0.8333, 0.1753], ["Ga", 1.0, 0.3333, 0.1753], ["N", 0.0, 0.5, 0.1897], ["N", 0.1667, 0.8333, 0.1897], ["N", 0.0, 0.0, 0.1897], ["N", 0.1667, 0.3333, 0.1897], ["N", 0.3333, 0.6667, 0.1897], ["N", 0.3333, 0.1667, 0.1897], ["N", 0.5, 0.5, 0.1897], ["N", 0.6667, 0.8333, 0.1897], ["N", 0.5, 0.0, 0.1897], ["N", 0.6667, 0.3333, 0.1897], ["N", 0.8333, 0.6667, 0.1897], ["N", 0.8333, 0.1667, 0.1897], ["Ga", 0.0, 0.5, 0.2338], ["Ga", 0.1667, 0.8333, 0.2338], ["Ga", 0.0, 0.0, 0.2338], ["Ga", 0.1667, 0.3333, 0.2338], ["Ga", 0.3333, 0.6667, 0.2338], ["Ga", 0.3333, 0.1667, 0.2338], ["Ga", 0.5, 0.5, 0.2338], ["Ga", 0.6667, 0.8333, 0.2338], ["Ga", 0.5, 0.0, 0.2338], ["Ga", 0.6667, 0.3333, 0.2338], ["Ga", 0.8333, 0.6667, 0.2338], ["Ga", 0.8333, 0.1667, 0.2338], ["N", 0.1667, 0.6667, 0.2482], ["N", 0.3333, 1.0, 0.2482], ["N", 0.1667, 0.1667, 0.2482], ["N", 0.3333, 0.5, 0.2482], ["N", 0.5, 0.8333, 0.2482], ["N", 0.5, 0.3333, 0.2482], ["N", 0.6667, 0.6667, 0.2482], ["N", 0.8333, 1.0, 0.2482], ["N", 0.6667, 0.1667, 0.2482], ["N", 0.8333, 0.5, 0.2482], ["N", 0.0, 0.8333, 0.2482], ["N", 1.0, 0.3333, 0.2482], ["H", 0.3333, 1.0, 0.2711], ["H", 0.1667, 0.1667, 0.2711], ["H", 0.3333, 0.5, 0.2711], ["H", 0.5, 0.8333, 0.2711], ["H", 0.6667, 0.6667, 0.2711], ["H", 0.6667, 0.1667, 0.2711], ["H", 0.8333, 0.5, 0.2711], ["H", 0.0, 0.8333, 0.2711], ["H", 1.0, 0.3333, 0.2711], ["Hf", 0.1664, 0.4941, 0.6935], ["Sc", 0.1153, 0.7013, 0.7545], ["Sc", 0.2605, 0.5581, 0.8135], ["O", 0.2062, 0.6369, 0.7241], ["Hf", 0.9938, 0.6977, 0.9354], ["O", 0.6744, 0.8126, 0.6721], ["Sc", 0.5667, 0.6608, 0.8661], ["Sc", 0.2187, 0.6988, 0.8751], ["Hf", 0.5954, 0.8085, 0.7634], ["O", 0.8346, 0.8279, 0.72], ["O", 0.1981, 0.348, 0.96], ["O", 0.4888, 0.3889, 0.7773], ["O", 0.7979, 0.1347, 0.6742], ["O", 0.616, 0.2361, 0.7891], ["O", 0.2385, 0.7871, 0.8326], ["O", 0.1043, 0.5698, 0.789], ["Sc", 0.8462, 0.4945, 0.6983], ["O", 0.8472, 0.5695, 0.8381], ["O", 0.414, 0.6834, 0.8451], ["O", 0.5016, 0.9965, 0.9563], ["O", 0.6495, 0.5536, 0.889], ["O", 0.9989, 0.0045, 0.6732], ["O", 0.3222, 0.1774, 0.6725], ["O", 0.0165, 0.8684, 0.8448], ["Sc", 0.8543, 0.7108, 0.8055], ["O", 0.7733, 0.2976, 0.8454], ["Sc", 0.6547, 0.3624, 0.877], ["O", 0.5192, 0.6319, 0.7323], ["Sc", 0.1122, 0.2135, 0.8193], ["O", 0.7639, 0.8038, 0.7801], ["O", 0.8001, 0.9961, 0.8996], ["O", 0.5682, 0.9279, 0.7936], ["O", 0.4596, 0.2407, 0.8991], ["Sc", 0.323, 0.8222, 0.6975], ["Sc", 0.3205, 0.0741, 0.7408], ["O", 0.417, 0.6343, 0.7821], ["Sc", 0.5076, 0.1656, 0.9353], ["O", 0.6776, 0.2118, 0.905], ["Sc", 0.8121, 0.9809, 0.6974], ["O", 0.8363, 0.498, 0.9062], ["O", 0.147, 0.8313, 0.9591], ["Hf", 0.1941, 0.9339, 0.8191], ["O", 0.4192, 0.051, 0.8295], ["Hf", 0.3725, 0.4582, 0.7558], ["O", 0.3187, 0.6557, 0.6714], ["O", 0.5162, 0.6808, 0.9097], ["O", 0.8363, 0.5341, 0.7827], ["Hf", 0.4952, 0.3215, 0.6946], ["O", 0.343, 0.166, 0.9586], ["O", 0.0029, 0.1027, 0.7845], ["Hf", 0.3211, 0.2522, 0.8718], ["Hf", 0.8438, 0.3499, 0.9327], ["Hf", 0.9398, 0.9644, 0.8746], ["O", 0.8884, 0.8033, 0.9105], ["Sc", 0.4627, 0.8916, 0.838], ["O", 0.1345, 0.0856, 0.8947], ["Sc", 0.6578, 0.1404, 0.7043], ["O", 0.1796, 0.3832, 0.7295], ["O", 0.4899, 0.9901, 0.6763], ["O", 0.8364, 0.6582, 0.6727], ["O", 0.3499, 0.6806, 0.9583], ["O", 0.6573, 0.9617, 0.7294], ["Hf", 0.4524, 0.2322, 0.8076], ["O", 0.8921, 0.2793, 0.7933], ["Sc", 0.151, 0.1823, 0.7012], ["Sc", 0.6615, 0.6574, 0.6994], ["O", 0.6672, 0.3162, 0.959], ["Sc", 0.7918, 0.1581, 0.8752], ["O", 0.8359, 0.1861, 0.9602], ["Sc", 0.0159, 0.2668, 0.7597], ["O", 0.2776, 0.349, 0.9059], ["O", 0.9752, 0.667, 0.723], ["O", 0.2038, 0.3727, 0.7879], ["Sc", 0.6779, 0.6616, 0.931], ["O", 0.6646, 0.483, 0.7193], ["O", 0.5073, 0.5243, 0.9573], ["O", 0.6608, 0.0182, 0.8473], ["O", 0.3418, 0.2846, 0.7259], ["O", 0.0444, 0.8282, 0.7849], ["O", 0.1226, 0.9982, 0.7255], ["O", 0.764, 0.7806, 0.8539], ["O", 0.9674, 0.1184, 0.7273], ["Sc", 0.6993, 0.1313, 0.8087], ["O", 0.1622, 0.3285, 0.6709], ["Sc", 0.8718, 0.6703, 0.8753], ["O", 0.2921, 0.8846, 0.7382], ["Sc", 0.1909, 0.1755, 0.937], ["O", 0.1709, 0.8299, 0.6733], ["O", 0.5042, 0.3474, 0.8458], ["Sc", 0.8387, 0.0217, 0.9425], ["O", 0.6625, 0.3166, 0.6729], ["O", 0.2227, 0.5561, 0.9037], ["O", 0.4039, 0.8603, 0.8904], ["O", 0.9733, 0.1504, 0.8545], ["O", 0.8068, 0.334, 0.7277], ["Hf", 0.3362, 0.5158, 0.9343], ["Sc", 0.6874, 0.3829, 0.756], ["O", 0.9518, 0.295, 0.905], ["Sc", 0.0056, 0.8292, 0.6959], ["O", 0.5225, 0.1915, 0.7254], ["Sc", 0.4787, 0.838, 0.9285], ["O", 0.5157, 0.4926, 0.6721], ["O", 0.675, 0.8426, 0.9569], ["O", 0.9995, 0.4842, 0.6728], ["O", 0.2314, 0.1324, 0.8345], ["O", 0.0887, 0.4974, 0.8468], ["O", 0.2562, 0.3752, 0.8479], ["O", 0.2879, 0.0818, 0.7834], ["Hf", 0.926, 0.4597, 0.8154], ["O", 0.9852, 0.5217, 0.9579], ["Sc", 0.1216, 0.3833, 0.8789], ["Sc", 0.9599, 0.9483, 0.7556], ["O", 0.8209, 0.6612, 0.9604], ["O", 0.0714, 0.7236, 0.8937], ["O", 0.0143, 0.0406, 0.9594]]}, "definitions": "The barrier for holes is the channel's valence edge less the insulator's, and that for electrons is the insulator's conduction edge less the channel's. By our own rule, the glass's valence edge passes over one filled level for every 20 anions, which in oxides usually puts it 0.2 to 0.7 eV under the highest, and with nitrogen can put it further. Its conduction edge passes over up to as many empty levels that are spread over fewer than ten atoms.", "run_times": ["r²SCAN and HSE06 on the channel's crystal (4 atoms): 11 s on 16 vCPUs (Intel Xeon).", "melt, quench and vibrations of the glass with PET-MAD, 6 runs (106 atoms): 2,144 to 2,496 s each on 4 vCPUs (AMD EPYC).", "r²SCAN relaxation of the glass in the DFT code, 6 runs (106 atoms): 123 to 432 s each on 16 vCPUs (AMD EPYC).", "levels of the glass in the DFT code, once with HSE06 and twice with dielectric-dependent PBE0, 6 runs (106 atoms): 331 to 593 s each on 16 vCPUs (AMD EPYC).", "melt and quench of the insulator on the channel with PET-MAD, 10 runs (283 atoms): 889 to 1,781 s each on 16 vCPUs (AMD EPYC, Intel Xeon).", "r²SCAN relaxation of the stack in the DFT code, 10 runs (373 atoms): 397 to 949 s each on 16 vCPUs (AMD EPYC, Intel Xeon)."]}